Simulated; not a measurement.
{"formula": "NaCaCeBr6", "space_group": "P-31c", "property": "relaxed structure and formation energy", "method": {"name": "r²SCAN+U (U = 1 eV on Ce)", "program": "dft", "known_error": "On oxides and halides of Ce and uranium in our tests, it missed measured formation enthalpies by 0.04 eV per atom on average."}, "notes": ["A learned potential took the relaxation's first steps, and DFT finished it. No distortion of lower symmetry was looked for, except any that an order of spins or orbitals brings, so the crystal may be unstable against one.", "The hull is built from a list of measured and predicted phases of these elements, in the same method. Most of those were relaxed by a learned potential and then loosely by DFT, which in a few left the potential's cell as it was.", "The energies of the metals with a U, and of O₂, F₂ and Cl₂, each have a shift that is fitted to measured formation enthalpies.", "The formation energy is relative to bcc Na, fcc Ca, Ce's fitted energy and solid Br₂.", "Our list of phases has no other structure of this formula, so none was compared.", "The electrons with a U may settle in several states, and this is the lowest that a search found in this cell. The moment on Ce is the spin alone, without the orbital moment, which opposes the spin and is usually larger.", "In our tests on UO₂, CeO₂ and CeF₃, the gap in r²SCAN+U was about 1 to 3 eV too narrow (against the measured gaps in Chen and Kaltsoyannis, J. Phys. Chem. C 126, 11426, 2022; Lukens et al., Chemical Science, 2023; and Itoh et al., Journal of Luminescence, 2009).", "r²SCAN+U can choose the wrong magnetic order, or give one to a crystal that really has none."], "caution": "Some of these results are doubtful; see the notes after them.", "values": {"formation_energy_eV_per_atom": -2.152, "energy_above_hull_meV_per_atom": 19, "band_gap_eV": 2.14, "gap_is_direct": true, "least_direct_gap_eV": 2.14, "density_g_per_cm3": 3.66, "volume_Å3_per_atom": 34.37, "magnetic_order": "ferromagnetic", "kind_of_order_is_decided_in_this_method": false, "net_moment_μB_per_formula_unit": 1.0, "dimensions_of_bonding": 3, "is_polar": false, "nearest_neighbours_Å": {"Ca–Br": 2.9, "Ce–Br": 2.93, "Na–Br": 3.04}, "neighbours": {"Na": "6 Br at 3.04 Å [NaBr₆ octahedron, angles 87 to 93°]", "Ca": "6 Br at 2.90 Å [CaBr₆ octahedron]", "Ce": "6 Br at 2.93 Å [CeBr₆ octahedron, angles 85 to 92°]", "Br": "1 Ca at 2.90 Å, 1 Ce at 2.93 Å and 1 Na at 3.04 Å"}, "lowest_mixture_of_other_formulas": [{"formula": "CeBr3", "space_group": "P6_3/m", "share_of_atoms": 0.444, "formation_energy_eV_per_atom": -2.246, "structure_is_from": "the Materials Project"}, {"formula": "CaBr2", "space_group": "R-3m", "share_of_atoms": 0.278, "formation_energy_eV_per_atom": -2.313, "structure_is_from": "Alexandria"}, {"formula": "Na6CaBr8", "space_group": "Fm-3m", "share_of_atoms": 0.278, "formation_energy_eV_per_atom": -1.909, "structure_is_from": "Alexandria"}], "energy_above_that_mixture_meV_per_atom": 19}, "structure": {"cell": {"a": 7.397, "c": 13.057}, "sites": [["Na", "2b", 0, 0, 0], ["Ca", "2c", "1/3", "2/3", 0.25], ["Ce", "2d", "2/3", "1/3", 0.25], ["Br", "12i", 0.003, 0.3474, 0.1261]], "relaxed_in": "r²SCAN+U (U = 1 eV on Ce)", "before_relaxation": {"source": "a calculated one from the Alexandria database", "space_group": "P-31c", "cell": {"a": 7.453, "c": 13.32}, "sites": [["Na", "2b", 0, 0, 0], ["Ca", "2c", "1/3", "2/3", 0.25], ["Ce", "2d", "2/3", "1/3", 0.25], ["Br", "12i", 0.0013, 0.3485, 0.1282]]}}, "notes_on_the_results": {"notes": ["Through its 6 Br, Na shares corners with 6 Ca and 6 Ce. Through its 6 Br, Ca shares edges with 3 Ce, and corners with 6 Na. Through its 6 Br, Ce shares edges with 3 Ca, and corners with 6 Na.", "The CaBr₂ in the mixture lies 8 meV per atom below a measured form, which is in space group Pnnm (COD 4031227).", "The magnetic order is undecided, since the lowest states are too close to rank with confidence. The spins lie 7.4 Å or more apart and hardly couple, so they would be paramagnetic at all but the lowest temperatures.", "Occupations of the f shells' natural orbitals, out of 1 for each spin, with U = 1 eV on Ce: Ce, majority 1.00, 0.04, 0.03 × 2, 0.01 × 3 and minority 0.02 × 3, 0.01 × 3, 0.00.", "The band gap is direct, at M. Both edges of the gap belong to the majority spin."]}, "run_times": {"relaxation_and_ground_state": ["The learned potential PET-MAD, first guess at the structure, which DFT may not use (18 atoms): 13 s on 4 vCPUs (Intel Xeon).", "r²SCAN+U single point, 8 runs (18 atoms): from 36 s (12 k-points, spin-polarised, light settings) to 88 s (18 k-points, spin-polarised) on 4 vCPUs (Intel Xeon), summing to 7.7 min.", "r²SCAN+U single point, 6 runs (spin-polarised): from 26 s (36 atoms, 9 k-points, light settings) to 84 s (36 atoms, 16 k-points, light settings) on 16 vCPUs (Intel Xeon), summing to 5.1 min.", "r²SCAN+U search for the lowest filling of the orbitals, 2 runs (18 atoms, 2×2×2 k-mesh, spin-polarised, light settings): 37 s each on 4 vCPUs (Intel Xeon).", "r²SCAN+U relaxation (18 atoms, 18 k-points, spin-polarised, 4 steps): 48 s on 16 vCPUs (Intel Xeon).", "r²SCAN+U single point with band energies, 2 runs (18 atoms, 75 k-points, spin-polarised): 41 s (bands at 26 k-points) and 63 s (bands at 19 k-points) on 16 vCPUs (Intel Xeon).", "Together these used 2.6 vCPU-hours."]}}